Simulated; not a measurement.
{"formula": "Cs2TlSn2Br7", "space_group": "I4/mmm", "property": "spin–orbit splittings at the band edges", "method": {"name": "r²SCAN with spin–orbit coupling", "program": "dft", "known_error": "In our tests on 11 semiconductors with no atom heavier than tellurium, r²SCAN's split-off energies were typically 5% under the measured ones (in Carrier and Wei, arXiv:cond-mat/0403409), while its gaps are usually too narrow, and its spin splittings have had only one test against measurement (Sakano et al., arXiv:1205.3005)."}, "notes": ["The bands, and so the gap, were made self-consistent with spin–orbit coupling, with no atom moved.", "The crystal has an inversion, which with time reversal keeps every level twofold, so no band's spins are split.", "Coordinates of k are in the reciprocal axes of the conventional cell.", "The remaining notes are on the crystal's structure and ground state.", "Without spin–orbit coupling, the gap in r²SCAN+rVV10 of a halide of Tl or Pb is typically about 10% too narrow.", "With spin–orbit coupling a gap in r²SCAN+rVV10 is usually too narrow, so it needn't be nearer the real one than the gap without."], "values": {"r²SCAN_gap_without_the_coupling_eV": 1.17, "r²SCAN_gap_with_the_coupling_eV": 0.96, "valence_top_at": "zone-boundary point k = (0.5, 0.5, 0)", "conduction_bottom_at": "zone-boundary point k = (0.5, 0.5, 0)", "valence_spin_splitting_meV": 0, "valence_spin_splitting_coefficient_α_eV_Å": 0, "conduction_spin_splitting_meV": 0, "conduction_spin_splitting_coefficient_α_eV_Å": 0}, "structure": {"cell": {"a": 5.726, "c": 28.973}, "sites": [["Cs", "4e", 0, 0, 0.1776], ["Tl", "2a", 0, 0, 0], ["Sn", "4e", 0, 0, 0.4005], ["Br", "2b", 0, 0, 0.5], ["Br", "4e", 0, 0, 0.2998], ["Br", "8g", 0, 0.5, 0.0908]], "relaxed_in": "r²SCAN+rVV10", "starting_structure": "a calculated one from the Alexandria database"}, "ground_state": {"method": "r²SCAN+rVV10", "program": "dft", "energy_above_hull_meV_per_atom": 60, "magnetic_order": "none"}, "notes_on_the_results": {"notes": ["Without the coupling, neither edge is a threefold level that lies clear of the other bands, so no split-off energy is given."]}, "run_times": {"this_property": ["r²SCAN single point, 2 runs (12 atoms): 16 s (25 k-points) and 29 s (100 k-points) on 4 vCPUs (Intel Xeon).", "r²SCAN single point with band energies, 3 runs (12 atoms, 25 k-points): from 15 s (bands at 8 k-points) to 22 s (bands at 26 k-points) on 4 vCPUs (Intel Xeon), summing to 54 s.", "r²SCAN+SOC single point with band energies (12 atoms, 25 k-points, with a search for the band edges over many further k-points): 22 s on 16 vCPUs (Intel Xeon).", "Together these used 12 vCPU-minutes."]}}